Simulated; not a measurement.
{"formula": "RbKIrF6", "space_group": "P312", "property": "magnetic ordering temperature, exchange couplings and magnons", "method": {"name": "r²SCAN fit to collinear orders' energies, with a classical Monte Carlo", "program": "The DFT code and UppASD 6.0.2", "known_error": "On insulators in our tests, it came within a quarter of the measured ordering temperature for 8 of 17, and was mostly too high."}, "notes": ["These values belong to the calculated collinear order, which may well not be the real one, and another order would have others.", "The couplings are from the energies of collinear orders, with the relaxed crystal held. 14 runs were made, in cells of up to 36 atoms. The k-meshes have 24 to 75 points.", "The model leaves out anisotropy, which can hold a collinear order against a small gain.", "The Curie–Weiss temperature is much rougher than an ordering temperature, and can have the wrong sign where couplings compete.", "A coupling's neighbours are the number of such pairs that an atom of its first site has, on average.", "With the same couplings, quantum spins S would have mean-field and Curie–Weiss temperatures (S + 1)/S times as large as these classical ones.", "The values leave out spin–orbit coupling.", "The remaining notes are on the crystal's structure and ground state.", "With spin–orbit coupling a gap in r²SCAN is usually too narrow, so it needn't be nearer the real one than the gap without.", "The magnetic orders were compared without spin–orbit coupling, which is strong on Ir, and can change which is lowest.", "r²SCAN can choose the wrong magnetic order, or give one to a crystal that really has none."], "caution": "Some of these results are doubtful; see the notes after them.", "values": {"neel_temperature_K": null, "mean_field_temperature_K": null, "curie_weiss_temperature_K": -1.7, "model_keeps_the_order": false, "magnon_bandwidth_meV": null, "mean_spins_with_what_they_induce_μB": {"Ir": 1.0}, "chief_couplings": [{"pair": "Ir–Ir", "distance_Å": 5.41, "neighbours": 2, "spins": "opposed", "J_meV": -0.18}, {"pair": "Ir–Ir", "distance_Å": 6.23, "neighbours": 6, "spins": "67% opposed", "J_meV": -0.01}, {"pair": "Ir–Ir", "distance_Å": 8.26, "neighbours": 6, "spins": "33% opposed", "J_meV": 0.0}]}, "structure": {"cell": {"a": 6.235, "c": 5.413}, "sites": [["Rb", "1a", 0, 0, 0], ["K", "1d", "1/3", "2/3", 0.5], ["Ir", "1f", "2/3", "1/3", 0.5], ["F", "6l", 0.4092, 0.0769, 0.7053]], "relaxed_in": "r²SCAN", "starting_structure": "a calculated one from the Alexandria database"}, "ground_state": {"method": "r²SCAN", "program": "dft", "energy_above_hull_meV_per_atom": 57, "magnetic_order": "antiferromagnetic", "kind_of_order_is_decided_in_this_method": false}, "notes_on_the_results": {"notes": ["They are fitted to E = −Σ J e·e over pairs of unit vectors, so a positive J favours parallel spins. There are 4 couplings, out to 8.3 Å, which take in those of longer bonds. Of the couplings, 1 is too small to tell from none, and taken as none. The fit misses the energies by 0.00 meV per spin, where those energies span 0.41 meV per spin.", "All of one atom's couplings add up to: Ir +0.38 meV. In such a sum each counts as positive where it favours this order. In the model, parallel spins lie 0.41 meV per spin above this order, with the structure held.", "Cooled in UppASD, the model ends in a spiral or canted state, 0.01 meV per spin below this order. That gain is 3.4% of the cooled state's energy. In that state the Ir–Ir pairs at 6.23 Å that are parallel in this order have a mean cosine of −0.50, and the Ir–Ir pairs at 6.23 Å that are opposed in this order have a mean cosine of −0.50.", "In a classical Monte Carlo (UppASD) the cooled state orders at 0.53 K, against 1.5 K in mean field. Since that state isn't the collinear order that was calculated, neither of its temperatures is given as a value.", "The remaining notes are on the crystal's structure and ground state.", "The magnetic order is undecided, since the lowest states are too close to rank with confidence.", "The gap depends on the order: in r²SCAN and on the same k-points, another state, with a net moment of 1.0 μB per formula unit, has a gap that is 0.08 eV narrower.", "Without a U, the gap in r²SCAN of a compound with moments on an open d shell can be several times too narrow.", "Spin–orbit coupling takes the ground state's largest spin moment from 0.53 to 0.30 μB."]}, "run_times": {"this_property": ["r²SCAN single point, 12 runs (spin-polarised): from 13 s (18 atoms, 48 k-points) to 65 s (36 atoms, 36 k-points) on 16 vCPUs (Intel Xeon), summing to 6.4 min.", "r²SCAN single point, 2 runs (18 atoms, 75 k-points, spin-polarised): 24 to 27 s each on 4 vCPUs (Intel Xeon).", "UppASD, classical Heisenberg Monte Carlo temperature scan with the model's ground state (2 spins and 14 couplings per cell, supercells of some thousands of spins): 22 s on 16 vCPUs (Intel Xeon).", "Together these used 1.9 vCPU-hours."]}}